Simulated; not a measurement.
{"formula": "MgScAlO4", "space_group": "R3m", "property": "orbital make-up of the electronic states", "method": {"name": "r²SCAN, with Löwdin's projections of the states", "program": "our DFT code", "known_error": "In our tests on 61 crystals, our DFT code and VASP agreed within 0.05 eV on a centre and 1 point on a share nine times in ten, but another choice of orbitals often changes a share by 10 to 60% of itself, and typically moves a centre by 0.1 eV, or by 0.3 for an early metal's d and 0.7 for a metal's p."}, "notes": ["Our DFT code projects the states on free atoms' orbitals, made orthogonal by Löwdin's method, and our own script averages over energy, so counts and shares are approximate.", "A shell's centre is the mean energy of the middle 80% of its filled states, over all its element's atoms, and its marks are the means around their 10% and 90% points. Its count includes its share of the bonds, so a formally empty shell has one too.", "What a shell has below the lowest energy that is counted, as in the 2s bands of N, O and F, is left out, so its count can be short.", "Energies are from the valence-band top, and states are counted down to −12 eV. A shell may have gaps between its marks, so its centre is a mean and needn't be a level. Weight in a distant band can pull a mark far out, and the centre too.", "The shares of the highest filled and the lowest empty state are means over any states that are degenerate with them. Those within 0.3 eV can differ, since a flatter band nearby can outweigh that state.", "The rest of the states lies in shells that aren't named, such as most elements' outer s, or in no orbital, as between the atoms. Most metals' empty p shells aren't projected on, so their neighbours' counts and shares take in part of that weight.", "The d shell of Sc is wide enough to take in part of the neighbours' states, so its weight in the filled states can be too high.", "The remaining notes are on the crystal's structure and ground state.", "The gap in r²SCAN is typically 20 to 30% too narrow, by our tests."], "values": {"filled_shells": {"Sc 3d": {"electrons_per_atom": 1.2, "centre_eV": -2.31, "lower_mark_eV": -3.8, "upper_mark_eV": -1.1}, "Al 3p": {"electrons_per_atom": 0.7, "centre_eV": -3.85, "lower_mark_eV": -5.5, "upper_mark_eV": -2.0}, "O 2p": {"electrons_per_atom": 5.2, "centre_eV": -2.08, "lower_mark_eV": -4.3, "upper_mark_eV": -0.5}}, "shares_within_0.3_eV_of_the_valence_band_top_percent": {"O 2p": 97, "Sc 3d": 1, "the rest": 2}, "shares_within_0.3_eV_of_the_conduction_band_bottom_percent": {"Sc 3d": 84, "O 2p": 9, "the rest": 6}, "shares_of_the_highest_filled_state_percent": {"O 2p": 98, "the rest": 1}, "shares_of_the_lowest_empty_state_percent": {"Sc 3d": 85, "O 2p": 10, "Al 3p": 1, "the rest": 4}}, "structure": {"cell": {"a": 3.241, "c": 24.816}, "sites": [["Mg", "3a", 0, 0, 0], ["Sc", "3a", 0, 0, 0.2125], ["Al", "3a", 0, 0, 0.4301], ["O", "3a", 0, 0, 0.0959], ["O", "3a", 0, 0, 0.355], ["O", "3a", 0, 0, 0.5046], ["O", "3a", 0, 0, 0.9203]], "relaxed_in": "r²SCAN", "starting_structure": "a calculated one from the Materials Project"}, "ground_state": {"method": "r²SCAN", "program": "our DFT code", "energy_above_hull_meV_per_atom": 54, "magnetic_order": "none"}, "run_times": {"this_property": ["Our DFT code, r²SCAN single point with density of states (7 atoms, 9×9×9 k-mesh, 20×20×20 k-mesh for the density of states): 17 s on 16 vCPUs (AMD EPYC)."]}}